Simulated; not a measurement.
{"formula": "Sr4MnN4", "space_group": "P-1", "property": "refractive index and optical absorption", "method": {"name": "r²SCAN by independent particles, moved to HSE06's gap, without excitons, local fields, phonons or spin–orbit coupling", "program": "dft", "known_error": "We have no test on magnets, and in our tests on 54 other crystals with direct gaps over 1.2 eV, it missed the refractive index measured below the gap by 3% on average."}, "notes": ["In a magnet one shift for all transitions is crude, and those within an ion's own shell, which colour many such crystals, are missing.", "HSE06 can hold up moments and open a false gap in a compound that is really a metal, as many with one d electron or a mixed valence are.", "The onsets share the error of HSE06's gap. In our tests on 44 magnetic insulators of 3d metals, HSE06 missed the measured gap, mostly an edge of absorption, by 0.7 eV on average, and was usually too wide.", "The remaining notes are on the crystal's structure and ground state.", "r²SCAN can choose the wrong magnetic order, or give one to a crystal that really has none."], "caution": "Some of these results are doubtful; see the notes after them.", "values": {"refractive_index_at_long_wavelengths": 3.06, "electronic_permittivity": 9.35, "refractive_index_at_589_nm": 2.5, "refractive_index_at_589_nm_by_polarisation": {"at 43° from a": 2.21, "at 47° from a": 2.58, "at 32° from c": 2.68}, "birefringence_at_long_wavelengths": 0.223, "birefringence_at_589_nm": 0.467, "abbe_number": null, "onset_of_direct_absorption_at_1_per_μm_eV": 0.89, "onset_above_band_gap_eV": 0.23, "onset_of_direct_absorption_at_10_per_μm_eV": 1.08, "direct_absorption_at_589_nm_per_μm": 17, "efficiency_of_an_ideal_solar_cell_0.5_μm_thick_by_direct_absorption_percent": 18.4}, "structure": {"cell": {"a": 6.16, "b": 6.501, "c": 9.274, "alpha": 108.36, "beta": 100, "gamma": 93.36}, "sites": [["Sr", "2i", 0.2333, 0.4786, 0.3633], ["Sr", "2i", 0.268, 0.3365, 0.8735], ["Sr", "2i", 0.2617, 0.9675, 0.0871], ["Sr", "2i", 0.2406, 0.0662, 0.4834], ["Mn", "2i", 0.2879, 0.7222, 0.7305], ["N", "2i", 0.0702, 0.8902, 0.7778], ["N", "2i", 0.1853, 0.4414, 0.6299], ["N", "2i", 0.4663, 0.7172, 0.9018], ["N", "2i", 0.4567, 0.8251, 0.6216]], "relaxed_in": "r²SCAN", "starting_structure": "a calculated one from the Materials Project"}, "ground_state": {"method": "r²SCAN", "program": "dft", "energy_above_hull_meV_per_atom": 78, "magnetic_order": "antiferromagnetic"}, "notes_on_the_results": {"notes": ["Every transition is moved up by 0.29 eV, which makes the least direct gap 0.89 eV, as in HSE06. The band gap in HSE06 is 0.66 eV, and without phonons nothing is absorbed between the two.", "The transition across r²SCAN's least direct gap is weak: its Kane energy 2|p|²/m is 0.23 eV, as a mean over polarisations. The first transition at that point whose mean Kane energy is 1 eV or more lies 2.56 eV higher.", "The polarisations' onsets lie close together: their spread, from where one reaches 1 per μm to where all do, is 0.04 eV.", "Up to 8 eV, the mean ε₂, smoothed by 0.1 eV, has peaks of 6.9 at 1.5 eV, 5.7 at 3.4 eV and 6.3 at 5.4 eV.", "Light of 589 nm lies above the direct gap, so the index there is the real part of a complex one, which we haven't tested and which can change fast with the wavelength. The mean index rises by 0.0139 from 656 to 486 nm, for an Abbe number of 107.8, which doesn't count, since the crystal absorbs at or near those wavelengths.", "Sunlight (AM1.5G) offers 61.1 mA/cm² above the band gap of 0.66 eV, of which a film 500 nm thick on a mirror, with no reflection at its front, absorbs 52.1 by direct transitions. With only the radiative loss of a perfect absorber with that gap, a film's efficiency would be 18.4%.", "The remaining notes are on the crystal's structure and ground state.", "The crystal's relaxation moved far from the starting structure.", "Another structure of this formula, one from the Materials Project in space group Pnma, lies 32 meV per atom below the crystal.", "Without a U, the gap in r²SCAN of a compound with moments on an open d shell can be several times too narrow."]}, "run_times": {"this_property": ["HSE06 single point with band energies, 2 runs (36 atoms, 18 k-points, bands at 10 k-points, spin-polarised): 1.7 to 1.8 min each on 32 vCPUs.", "PBEsol+U single point, 4 runs (36 atoms, 6 k-points, spin-polarised): 23 to 58 s each on 4 vCPUs (Intel Xeon), summing to 2.3 min.", "PBEsol+U search for the lowest filling of the orbitals (36 atoms, 6 k-points, spin-polarised, light settings): 1.8 min on 4 vCPUs (Intel Xeon).", "r²SCAN single point with independent-particle optics (36 atoms, 60 k-points, 30-point k-mesh for the optics, 384 bands, k·p interpolation between the k-points, spin-polarised): 3.8 min on 16 vCPUs (AMD EPYC).", "r²SCAN single point with independent-particle optics (36 atoms, 60 k-points, 1 k-point for the optics, 150 empty bands, spin-polarised): 1.8 min on 16 vCPUs (AMD EPYC).", "Together these used 3.6 vCPU-hours."]}}